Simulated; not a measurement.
{"formula": "Sr2Au4Ge3Bi", "space_group": "P-4m2", "property": "electric field gradients and quadrupole couplings", "method": {"name": "r²SCAN", "program": "dft", "known_error": "These runs use's own PAW data, which differ from the ground state's."}, "notes": ["Spin–orbit coupling is left out, which can move the gradients at and beside Au and Bi. In our tests it moved some heavy elements' by next to nothing, and Bi's in Bi₂Se₃ by over half."], "caution": "Some of these results are doubtful; see the notes after them.", "values": {"sites": {"Sr": {"Vzz_1e21_V_per_m2": 1.73, "asymmetry": 0.29, "isotope": "87Sr", "quadrupole_coupling_size_MHz": 12.8, "highest_NQR_line_MHz": 2.12}, "Au1": {"Vzz_1e21_V_per_m2": -2.86, "asymmetry": 0.0, "isotope": "197Au", "quadrupole_coupling_size_MHz": 37.8, "highest_NQR_line_MHz": 18.9}, "Au2": {"Vzz_1e21_V_per_m2": -3.12, "asymmetry": 0.0, "isotope": "197Au", "quadrupole_coupling_size_MHz": 41.3, "highest_NQR_line_MHz": 20.7}, "Au3": {"Vzz_1e21_V_per_m2": -11.6, "asymmetry": 0.08, "isotope": "197Au", "quadrupole_coupling_size_MHz": 153, "highest_NQR_line_MHz": 76.6}, "Ge1": {"Vzz_1e21_V_per_m2": -6.95, "asymmetry": 0.0, "isotope": "73Ge", "quadrupole_coupling_size_MHz": 32.9, "highest_NQR_line_MHz": 5.49}, "Ge2": {"Vzz_1e21_V_per_m2": null}, "Bi": {"Vzz_1e21_V_per_m2": -25.9, "asymmetry": 0.0, "Vzz_axis": "along c", "isotope": "209Bi", "quadrupole_coupling_size_MHz": 264, "highest_NQR_line_MHz": 44.0}}}, "structure": {"cell": {"a": 4.556, "c": 11.162}, "sites": [["Sr", "2g", 0, 0.5, 0.2321], ["Au", "1a", 0, 0, 0], ["Au", "1b", 0.5, 0.5, 0], ["Au", "2g", 0, 0.5, 0.6572], ["Ge", "1c", 0.5, 0.5, 0.5], ["Ge", "2g", 0, 0.5, 0.8802], ["Bi", "1d", 0, 0, 0.5]], "relaxed_in": "r²SCAN", "starting_structure": "a calculated one from the Alexandria database"}, "ground_state": {"method": "r²SCAN", "program": "dft", "energy_above_hull_meV_per_atom": 45, "magnetic_order": "none"}, "notes_on_the_results": {"notes": ["The gradients are for atoms at rest. Vzz is the tensor's principal value of largest size. A coupling is the size of eQVzz/h, for the isotope's tabulated quadrupole moment Q (Stone, IAEA, INDC(NDS)-0833, 2021, and for Bi arXiv:2503.19488). A site's number counts its element's sites in the structure's order.", "In 10²¹ V/m², Vzz comes out as +0.32 (asymmetry 0.23) at Ge2. That isn't given as a value, since it changes much with the k-points.", "By Löwdin's projections in the DFT code, Bi's p orbital along the axis of Vzz holds 1.23 electrons, and the two across it 1.04 each on average. These counts move charge from anions to cations, so they compare only between sites with like neighbours, and to about 0.03 electron. In our tests an imbalance of under 0.2 electron followed the gradient poorly.", "The gradient at Au1, Au2 and Au3 is less sure than the known error says. Those of linear gold(I) were 11 to 38% too small, and those of square-planar gold(III) up to 1.9 mm/s off, most of all where the measured one is near zero.", "At Sr, Au1, Au2, Au3 and Ge1, a coarser mesh of k-points may change the gradient by up to a quarter, or by 0.04 × 10²¹ V/m² where it is small."]}, "run_times": {"this_property": ["r²SCAN single point with electric field gradients (10 atoms, 1,620 k-points): 3.2 min on 4 vCPUs (Intel Xeon).", "r²SCAN single point with electric field gradients on a coarser k-mesh as a check (10 atoms, 784 k-points): 58 s on 4 vCPUs (Intel Xeon).", "r²SCAN single point (10 atoms, 384 k-points): 46 s on 4 vCPUs (AMD EPYC).", "Together these used 20 vCPU-minutes."]}}